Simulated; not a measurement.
{"formula": "Ca4Pt2Cu", "space_group": "R-3m", "property": "electric field gradients and quadrupole couplings", "method": {"name": "r²SCAN", "program": "dft", "known_error": "These runs use's own PAW data, which differ from the ground state's."}, "notes": ["The gradients are for atoms at rest. Vzz is the tensor's principal value of largest size. A coupling is the size of eQVzz/h, for the isotope's tabulated quadrupole moment Q (Stone, IAEA, INDC(NDS)-0833, 2021). A site's number counts its element's sites in the structure's order.", "Spin–orbit coupling is left out, which can move the gradients at and beside Pt. In our tests it moved some heavy elements' by next to nothing, and Bi's in Bi₂Se₃ by over half.", "We haven't compared a gradient at Pt with measurement, so the known error doesn't cover it."], "caution": "Some of these results are doubtful; see the notes after them.", "structure": {"cell": {"a": 4.922, "c": 24.051}, "sites": [["Ca", "6c", 0, 0, 0.1263], ["Ca", "6c", 0, 0, 0.3768], ["Pt", "6c", 0, 0, 0.2523], ["Cu", "3a", 0, 0, 0]], "relaxed_in": "r²SCAN", "starting_structure": "a guess, made by putting other elements into a known structure and scaling its cell"}, "values": {"sites": {"Ca1": {"Vzz_1e21_V_per_m2": -1.35, "asymmetry": 0.0, "isotope": "43Ca", "quadrupole_coupling_size_MHz": 1.33, "highest_NQR_line_MHz": 0.286}, "Ca2": {"Vzz_1e21_V_per_m2": 1.25, "asymmetry": 0.0, "isotope": "43Ca", "quadrupole_coupling_size_MHz": 1.23, "highest_NQR_line_MHz": 0.263}, "Pt": {"Vzz_1e21_V_per_m2": -1.31, "asymmetry": 0.0, "Vzz_axis": "along c (towards a neighbouring Ca)"}, "Cu": {"Vzz_1e21_V_per_m2": 0.15, "asymmetry": 0.0, "isotope": "63Cu", "quadrupole_coupling_size_MHz": 0.799, "highest_NQR_line_MHz": 0.4}}}, "ground_state": {"method": "r²SCAN", "program": "dft", "energy_above_hull_meV_per_atom": 67, "magnetic_order": "none"}, "notes_on_the_results": {"notes": ["At Pt, a coarser mesh of k-points changes the gradient by 13%.", "By Löwdin's projections in the DFT code, Pt's d orbitals hold 9.23 electrons, and dxy + dx²−y² − (dxz + dyz)/2 − dz² is 0.00, with z along the axis of Vzz. These counts move charge from anions to cations, so they compare only between sites with like neighbours, and to about 0.03 electron. A positive imbalance makes Vzz more positive, but uneven p orbitals, which aren't counted, often outweigh it.", "The gradient at Pt is what is left of large parts that cancel.", "At Ca1, Ca2 and Cu, a coarser mesh of k-points may change the gradient by up to a quarter, or by 0.04 × 10²¹ V/m² where it is small."]}, "run_times": {"this_property": ["r²SCAN single point with electric field gradients (7 atoms, 2,704 k-points): 78 s on 4 vCPUs (Intel Xeon).", "r²SCAN single point with electric field gradients on a coarser k-mesh as a check (7 atoms, 1,323 k-points): 58 s on 4 vCPUs (Intel Xeon).", "r²SCAN single point (7 atoms, 500 k-points): 16 s on 4 vCPUs (AMD EPYC).", "Together these used 10 vCPU-minutes."]}}